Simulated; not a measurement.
{"formula": "Co5Ga6", "space_group": "Immm", "property": "surface energy and work function", "of": {"face": "(1 0 1)", "termination": "half a plane of Co, with 2 Ga at 0.62 Å beneath it as cut"}, "method": {"name": "r²SCAN on a slab", "program": "dft", "known_error": "In our r²SCAN tests on four faces of Fe and Ni, work functions were 0.25 to 1.0 eV too low, and Fe's mean surface energy matched measurement; other magnets' are untested."}, "notes": ["Those differ slightly, which adds to the error of any difference between the runs, and can by itself fail a check.", "The surface stress is rough: in our test on one face of a metal, it went from 0.8 to 1.9 N/m with the mesh and the thickness.", "The moments are sizes, for each element's outermost atoms, however deep those lie. Each is within a sphere whose radius is about 0.4 of its atom's shortest bond, so a change in that bond at the face changes the value by that alone.", "The cut leaves half of one plane on each side, and a face that ends in a whole plane can have very different values.", "The cut breaks 33.6 Co–Ga (2.43 to 2.50 Å), 11.2 Co–Co (2.80 to 2.84 Å) and 11.2 Ga–Ga (2.80 Å) bonds per nm², for the two new faces together.", "The slab is bare and stoichiometric. A learned potential (PET-OMat) chose its cut and starting positions, from which r²SCAN relaxed it. A reconstruction may have been missed, and no other thickness was tried.", "The remaining notes are on the crystal's structure and ground state.", "r²SCAN puts the magnetic metals Cr, Fe and Co too low in energy beside many of their compounds, so one that has been made can seem unstable, most of all where that element is among its competing phases.", "r²SCAN can give a metal moments that are too large, or that the real one lacks, and can choose the wrong order."], "caution": "Some of these results are doubtful; see the notes after them.", "structure": {"cell": {"a": 4.039, "b": 5.594, "c": 12.073}, "sites": [["Co", "2a", 0, 0, 0], ["Co", "4i", 0, 0, 0.3277], ["Co", "4j", 0.5, 0, 0.1626], ["Ga", "4h", 0, 0.2353, 0.5], ["Ga", "8l", 0, 0.2575, 0.1622]], "relaxed_in": "r²SCAN", "starting_structure": "a calculated one from the Alexandria database", "slab": {"atoms": 88, "thickness_A": 15.3, "surface_cell": {"a": 5.59, "b": 12.77, "gamma": 90.0}}}, "values": {"surface_energy_J_per_m2": 1.73, "work_function_eV": 4.3, "tensile_surface_stress_averaged_over_directions_N_per_m": 1.2, "outer_atoms_move_out_from_slab_middle_A": {"Co": -0.12}, "moment_within_spheres_of_topmost_atoms_μB": {"Co": 1.8}, "their_moment_within_spheres_in_the_crystal_μB": {"Co": 0.74}}, "ground_state": {"method": "r²SCAN", "program": "dft", "energy_above_hull_meV_per_atom": 11, "magnetic_order": "antiferromagnetic"}, "notes_on_the_results": {"notes": ["The slab was started in the crystal's magnetic order, and no other was tried, but the spins of some Co atoms near a face turned over.", "Another cut of this face gives 1.75 J/m², as the mean of its two sides.", "The remaining notes are on the crystal's structure and ground state.", "In its magnetic order, a distortion strains the crystal by up to 0.5% and shifts atoms by up to 0.01 Å, which is averaged out in the structure that is given."]}, "run_times": {"this_property": ["The learned potential PET-OMat, first guess at the structure, which DFT may not use (22 atoms): 11 s on 4 vCPUs (AMD EPYC).", "The learned potential PET-OMat, screening and relaxations of candidate slabs, 3 runs (at most 96 atoms): from 62 s (1 face) to 3.4 min (11 faces) on 16 vCPUs, summing to 6.4 min.", "r²SCAN relaxation in a fixed cell, 2 runs (spin-polarised, cell with vacuum, 5 steps): 89 s (44 atoms, 35 k-points) and 3.9 min (66 atoms, 30 k-points) on 16 vCPUs (AMD EPYC).", "r²SCAN single point (44 atoms, 70 k-points, spin-polarised, cell with vacuum): 2.8 min on 16 vCPUs (Intel Xeon).", "r²SCAN single point, 3 runs (spin-polarised): from 8 s (22 atoms, 728 k-points) to 10 s (66 atoms, 56 k-points, cell with vacuum) on one H100 GPU, summing to 26 s.", "r²SCAN relaxation in a fixed cell (44 atoms, 49 k-points, spin-polarised, cell with vacuum, 7 steps): 6.1 min on 16 vCPUs (AMD EPYC).", "r²SCAN single point, 4 runs (spin-polarised): from 1.8 min (22 atoms, 900 k-points) to 9.7 min (88 atoms, 50 k-points, cell with vacuum) on 16 vCPUs (AMD EPYC), summing to 21 min.", "r²SCAN relaxation in a fixed cell, with its SCF unconverged (88 atoms, 21 k-points, spin-polarised, cell with vacuum): 66 min on 16 vCPUs (AMD EPYC).", "r²SCAN relaxation in a fixed cell (88 atoms, 21 k-points, spin-polarised, cell with vacuum, 13 steps): 13 h on 32 vCPUs (Intel Xeon).", "Together these used 457 vCPU-hours and 26 s of an H100.", "These runs were for 4 cuts of its faces together."]}}